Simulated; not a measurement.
{"material": "amorphous SiO₂/largely crystalline HfO₂ with an oxide layer of Tl, at 3.6×10¹⁴ cations/cm²", "family": "thinner and thicker dipole layers between amorphous silica and largely crystalline hafnia", "design": {"dopant": "Tl", "codopant": null, "share": 50, "cations": 4}, "added_cations_1e14_per_cm2": {"Tl": 3.63}, "method": "Learned potentials made this structure. NEP89 quenched the two films, and PET-MAD relaxed them, and then, with every mass set to 25 u, melted the middle of the stack at 5000 K, held it at 3200 K for 4.5 ps, cooled it to 1400 K in 9 ps and then to 100 K, and relaxed it. r²SCAN at 500 eV (PAW, Γ point, dipole correction) then relaxed it for up to 12 steps, towards 0.12 eV/Å. Atoms tagged 0 stayed where the potentials put them, and those tagged 2 moved as one body. The undoped stacks' and crystalline oxides' values were calculated beforehand in the DFT code, with the same PAW files. A threshold shift is the vacuum step of a blank, which is the same stack with a layer of HfO₂, less this stack's. The blank's layer has as many cations as this one. What HSE06 adds to the blank is taken from a blank with eight. No cell was tested for whether bonds still join the silica to the hafnia.", "check_against_measurements": "At this dose the method failed its check. With La, Al and Y, mean shifts from the blank were 0.165 V off, where predicting no shift gives 0.166, though the three came out in the measured order. From the stack with no layer, which wasn't the check's zero, they were 0.05 V off. The measured values were interpolated or scaled from other doses, and the other elements and quantities are unchecked at this one. No measured shift was compared for Tl.", "limits": "There is no silicon channel, gate metal or fixed charge, and the layer was put at the interface by hand. The potentials have no explicit long-range electrostatics. PET-MAD's energies favour large dipoles more than r²SCAN's do, so it probably exaggerates differences between layers. The slab's free faces can set its gap. The melt's height is fixed by an assumed volume for each oxide, which the added thickness mostly repeats.", "note": "This is one small glass. Its step scatters from glass to glass by 0.6 to 1.2 V, depending on the layer, so only the mean of many is a prediction. A state's shares are as the DFT code divides it among the atoms, and another division would give other shares.", "zero_of_the_shifts": "The blank only adds HfO₂ to HfO₂, which should shift nothing, yet its vacuum step lies 0.21 ± 0.05 V from that of the stack with no layer, for an unknown cause. So the zero of these shifts is unsure by about that much, and those from the blank were mostly more negative than the measured ones.", "threshold_shift_of_all_cells_V": {"mean": -0.675, "standard_error": 0.078, "cells": 127, "mean_from_the_stack_with_no_layer": -0.463}, "r2SCAN": {"vacuum_step_hafnia_less_silica_eV": -1.277, "slab_gap_eV": 3.745, "highest_filled_state_shares": {"O": 0.65, "Si": 0.03, "Hf": 0.01, "Tl": 0.31}, "lowest_empty_state_shares": {"O": 0.4, "Si": 0.0, "Hf": 0.59, "Tl": 0.0}, "threshold_shift_V": -0.104, "largest_force_left_eV_per_angstrom": 0.047, "dopants": {"Tl": {"effective_coordination_number": 5.21, "oxygen_bond_angstrom": 2.838, "share_of_its_oxygens_on_Si": 0.53, "share_of_its_oxygens_on_Hf": 0.74}}, "Si_O_Si_bridges": 43, "oxygens_on_one_Si": 10, "O_O_bonds": 0}, "structure_from_the_learned_potentials": {"cell_angstrom": [10.5, 10.5, 28.0], "elements": "O O Si O O O O O O O Si O O O Si Si O O Si Si O O Si Si O O Si O Si Si O Si Si Si Si Si O Si Si O Si O Si O O O O O Si O O O O O O Si O O O O O O O Si O O Si O O O O O Hf O O Hf O O O O O Hf Hf Hf O Hf O O O O Hf O O O Hf O O Hf Hf O O O O O O O Hf O O O Hf Hf Hf O O O O O O O O Hf O O O Hf Hf Hf O Hf O Hf O O Hf O O O O Hf Hf Hf O O Tl O Tl Tl Tl O", "tags": "010111010010110100001001011111000111000000000101000011110111110111111000211212212211112222212211112211211212211121122121221121121222211211221221111111", "positions_angstrom": [[8.918, 8.432, 8.412], [2.824, 9.483, 12.357], [9.775, 1.052, 7.179], [8.048, 10.475, 10.09], [9.698, 9.733, 13.485], [5.745, 0.655, 11.35], [4.837, 8.443, 8.01], [1.353, 5.955, 14.058], [6.283, 1.078, 8.626], [0.777, 1.049, 6.591], [8.059, 5.586, 12.59], [5.702, 6.305, 5.582], [9.289, 8.526, 11.057], [5.126, 6.42, 9.993], [7.134, 6.383, 6.454], [10.332, 9.285, 12.046], [3.78, 4.45, 5.327], [2.109, 9.531, 5.466], [1.842, 8.138, 6.308], [5.511, 2.351, 7.981], [6.864, 8.275, 10.037], [2.535, 3.349, 7.281], [4.111, 5.93, 5.978], [8.739, 3.388, 10.434], [6.579, 3.515, 7.758], [9.484, 1.32, 14.844], [0.376, 1.347, 10.079], [2.718, 7.135, 10.735], [10.253, 10.384, 14.924], [8.32, 8.92, 9.828], [4.159, 5.885, 7.602], [8.142, 3.76, 7.48], [2.794, 3.078, 8.85], [10.144, 2.623, 15.577], [2.396, 5.517, 10.984], [0.45, 6.472, 12.825], [8.94, 2.442, 6.879], [2.239, 0.499, 6.165], [9.228, 8.556, 6.822], [8.087, 7.658, 6.052], [5.133, 6.892, 8.445], [8.111, 5.044, 6.455], [3.501, 2.99, 6.016], [4.367, 2.756, 9.049], [4.866, 2.257, 6.506], [10.11, 2.592, 10.784], [2.849, 6.98, 5.659], [0.831, 5.567, 11.508], [3.508, 9.333, 8.34], [3.264, 0.193, 7.446], [6.653, 6.576, 7.996], [2.259, 8.384, 7.877], [4.892, 8.177, 11.826], [9.364, 6.325, 13.19], [0.903, 3.208, 14.766], [3.403, 8.541, 11.21], [0.204, 7.961, 6.364], [2.506, 4.481, 9.711], [7.46, 2.42, 10.557], [6.999, 6.653, 12.017], [3.26, 4.998, 12.246], [9.099, 3.83, 15.756], [8.663, 4.085, 8.991], [6.782, 0.972, 10.199], [3.467, 9.536, 9.919], [0.768, 8.034, 12.491], [6.002, 7.342, 11.006], [1.821, 1.91, 9.516], [1.256, 0.496, 19.106], [9.102, 10.183, 6.57], [2.8, 1.732, 5.234], [9.939, 0.973, 8.799], [10.311, 8.057, 22.34], [3.502, 8.994, 16.935], [6.515, 10.467, 16.809], [6.81, 2.81, 22.342], [8.772, 0.191, 19.136], [1.564, 4.103, 22.714], [3.311, 1.334, 20.952], [6.448, 3.764, 16.816], [10.309, 9.309, 20.756], [3.311, 2.808, 22.34], [4.525, 4.875, 17.25], [10.221, 9.352, 18.372], [8.355, 6.454, 16.533], [7.496, 4.965, 15.638], [8.561, 1.664, 22.766], [3.311, 6.585, 20.954], [6.812, 6.584, 20.954], [8.559, 9.353, 22.714], [8.561, 5.472, 21.241], [3.222, 6.25, 17.89], [10.312, 6.587, 20.95], [1.56, 1.662, 22.764], [10.49, 2.232, 18.919], [3.655, 4.512, 15.45], [0.46, 0.082, 11.172], [2.437, 4.148, 13.975], [3.311, 8.058, 22.341], [5.06, 1.662, 22.766], [4.468, 0.123, 14.594], [5.825, 6.202, 16.442], [10.31, 1.336, 20.953], [8.375, 8.346, 18.453], [5.592, 5.507, 19.003], [5.061, 6.912, 22.766], [3.263, 2.047, 18.834], [6.81, 9.308, 20.757], [10.31, 4.059, 20.76], [0.088, 2.044, 17.008], [6.862, 9.861, 18.623], [7.068, 6.789, 18.113], [6.812, 8.057, 22.341], [10.071, 9.629, 16.364], [7.194, 4.842, 13.707], [5.057, 4.103, 22.714], [8.557, 4.104, 22.716], [1.317, 8.182, 18.643], [6.811, 1.335, 20.954], [3.346, 1.55, 16.965], [8.563, 6.912, 22.766], [5.061, 0.222, 21.241], [5.626, 8.224, 18.549], [4.809, 3.199, 18.596], [3.31, 4.058, 20.756], [3.316, 8.045, 18.615], [6.949, 3.687, 18.775], [1.56, 0.223, 21.239], [4.98, 0.35, 19.085], [5.06, 5.473, 21.242], [5.06, 9.352, 22.714], [8.559, 0.223, 21.241], [6.81, 4.057, 20.758], [2.965, 2.381, 13.084], [4.561, 0.094, 16.564], [1.559, 9.353, 22.712], [1.347, 0.077, 14.693], [8.199, 5.359, 19.066], [3.311, 9.307, 20.757], [10.311, 2.808, 22.342], [2.852, 0.51, 13.571], [1.56, 5.473, 21.242], [1.56, 6.912, 22.766], [8.565, 2.696, 18.897], [6.714, 10.024, 13.341], [1.699, 3.243, 18.877], [3.821, 7.34, 14.773], [5.312, 3.192, 12.151], [0.315, 5.838, 16.862], [8.554, 4.569, 11.479]]}, "structure_after_r2SCAN": {"cell_angstrom": [10.5, 10.5, 28.0], "elements": "O O Si O O O O O O O Si O O O Si Si O O Si Si O O Si Si O O Si O Si Si O Si Si Si Si Si O Si Si O Si O Si O O O O O Si O O O O O O Si O O O O O O O Si O O Si O O O O O Hf O O Hf O O O O O Hf Hf Hf O Hf O O O O Hf O O O Hf O O Hf Hf O O O O O O O Hf O O O Hf Hf Hf O O O O O O O O Hf O O O Hf Hf Hf O Hf O Hf O O Hf O O O O Hf Hf Hf O O Tl O Tl Tl Tl O", "tags": "010111010010110100001001011111000111000000000101000011110111110111111000211212212211112222212211112211211212211121122121221121121222211211221221111111", "positions_angstrom": [[8.918, 8.432, 8.412], [2.813, 9.526, 12.348], [9.775, 1.052, 7.179], [8.044, 10.483, 10.084], [9.656, 9.805, 13.47], [5.723, 0.674, 11.336], [4.837, 8.443, 8.01], [1.291, 5.99, 14.055], [6.283, 1.078, 8.626], [0.777, 1.049, 6.591], [8.023, 5.598, 12.58], [5.702, 6.305, 5.582], [9.285, 8.546, 11.053], [5.122, 6.426, 9.992], [7.134, 6.383, 6.454], [10.308, 9.324, 12.049], [3.78, 4.45, 5.327], [2.109, 9.531, 5.466], [1.842, 8.138, 6.308], [5.511, 2.351, 7.981], [6.846, 8.299, 10.021], [2.535, 3.349, 7.281], [4.111, 5.93, 5.978], [8.737, 3.396, 10.44], [6.579, 3.515, 7.758], [9.428, 1.408, 14.823], [0.375, 1.362, 10.075], [2.698, 7.167, 10.714], [10.22, 10.48, 14.898], [8.312, 8.929, 9.825], [4.159, 5.885, 7.602], [8.142, 3.76, 7.48], [2.794, 3.078, 8.85], [10.061, 2.724, 15.56], [2.349, 5.554, 10.972], [0.403, 6.512, 12.817], [8.94, 2.442, 6.879], [2.239, 0.499, 6.165], [9.228, 8.556, 6.822], [8.087, 7.658, 6.052], [5.133, 6.892, 8.445], [8.111, 5.044, 6.455], [3.501, 2.99, 6.016], [4.367, 2.756, 9.049], [4.866, 2.257, 6.506], [10.12, 2.615, 10.776], [2.849, 6.98, 5.659], [0.78, 5.636, 11.477], [3.508, 9.333, 8.34], [3.264, 0.193, 7.446], [6.653, 6.576, 7.996], [2.259, 8.384, 7.877], [4.875, 8.198, 11.814], [9.32, 6.348, 13.187], [0.843, 3.27, 14.759], [3.384, 8.569, 11.208], [0.204, 7.961, 6.364], [2.491, 4.484, 9.719], [7.473, 2.416, 10.555], [6.997, 6.683, 11.986], [3.185, 5.053, 12.258], [9.017, 3.94, 15.697], [8.663, 4.085, 8.991], [6.779, 0.978, 10.202], [3.458, 9.557, 9.912], [0.737, 8.078, 12.52], [5.987, 7.37, 10.995], [1.827, 1.91, 9.514], [1.175, 0.668, 19.117], [9.102, 10.183, 6.57], [2.8, 1.732, 5.234], [9.939, 0.973, 8.799], [10.234, 8.261, 22.352], [3.402, 9.162, 16.98], [6.45, 10.665, 16.826], [6.734, 3.013, 22.355], [8.725, 0.391, 19.138], [1.487, 4.306, 22.726], [3.234, 1.538, 20.965], [6.398, 3.961, 16.843], [10.232, 9.512, 20.769], [3.234, 3.012, 22.353], [4.455, 5.056, 17.259], [10.17, 9.53, 18.378], [8.295, 6.599, 16.498], [7.43, 5.108, 15.616], [8.484, 1.867, 22.779], [3.234, 6.789, 20.967], [6.735, 6.788, 20.966], [8.482, 9.556, 22.727], [8.484, 5.676, 21.254], [3.144, 6.43, 17.888], [10.235, 6.79, 20.963], [1.483, 1.865, 22.777], [10.396, 2.394, 18.925], [3.582, 4.631, 15.48], [0.453, 0.108, 11.17], [2.392, 4.205, 14.006], [3.234, 8.262, 22.354], [4.984, 1.866, 22.778], [4.405, 0.18, 14.627], [5.752, 6.37, 16.419], [10.233, 1.539, 20.966], [8.303, 8.544, 18.43], [5.523, 5.714, 19.005], [4.985, 7.116, 22.779], [3.189, 2.207, 18.834], [6.733, 9.511, 20.77], [10.233, 4.263, 20.772], [-0.037, 2.17, 17.015], [6.806, 10.052, 18.629], [7.008, 6.979, 18.081], [6.735, 8.261, 22.354], [10.056, 9.741, 16.346], [7.123, 4.88, 13.688], [4.98, 4.306, 22.727], [8.48, 4.308, 22.729], [1.246, 8.355, 18.702], [6.734, 1.539, 20.967], [3.282, 1.708, 16.967], [8.486, 7.115, 22.779], [4.984, 0.425, 21.254], [5.565, 8.422, 18.534], [4.714, 3.393, 18.61], [3.234, 4.262, 20.769], [3.242, 8.203, 18.651], [6.87, 3.884, 18.799], [1.483, 0.426, 21.251], [4.904, 0.545, 19.098], [4.984, 5.676, 21.254], [4.983, 9.556, 22.727], [8.482, 0.427, 21.254], [6.734, 4.261, 20.771], [2.999, 2.458, 13.117], [4.486, 0.241, 16.595], [1.482, 9.556, 22.725], [1.307, 0.186, 14.635], [8.119, 5.57, 19.071], [3.234, 9.51, 20.77], [10.234, 3.012, 22.355], [2.842, 0.577, 13.543], [1.483, 5.676, 21.254], [1.483, 7.116, 22.779], [8.486, 2.908, 18.959], [6.675, 10.102, 13.364], [1.614, 3.39, 18.882], [3.677, 7.486, 14.813], [5.223, 3.331, 11.981], [0.216, 5.97, 16.905], [8.536, 4.568, 11.491]]}, "run_times": ["melt and quench of 2 cells with the learned potential PET-MAD, 64 runs (150 atoms): 1,851 to 4,333 s each on 4 vCPUs (AMD EPYC, Intel Xeon).", "r²SCAN relaxation, 127 runs (150 atoms): 107 to 1,980 s each on 16 vCPUs (AMD EPYC, Intel Xeon).", "HSE06 single point, 4 runs (150 atoms): 478 to 861 s each on 16 vCPUs (AMD EPYC, Intel Xeon)."]}